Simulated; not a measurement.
{"formula": "TiAgZn6", "space_group": "Amm2", "property": "magnetic ground state among collinear orders", "method": {"name": "r²SCAN", "program": "dft", "known_error": "On metals with no moment on V to Ni or in an f shell in our tests, it told rightly whether a magnet has a net moment or is an antiferromagnet in 4 of 7, gave moments to 7 of 18 that have no magnetic order, and made weak magnets' moments several times too large. Its competing phases and elements may have used any of our builds. Put on one zero, their energies agreed within 0.13 meV per atom in nine of ten, but about one magnetic run in fifty ended in another state."}, "notes": ["The moments are spins alone, and a site's is that within a sphere whose radius is about 0.4 of its atom's shortest bond.", "r²SCAN can give a metal moments that are too large, or that the real one lacks, and can choose the wrong order."], "caution": "Some of these results are doubtful; see the notes after them.", "values": {"magnetic_order": "antiferromagnetic", "kind_of_order_is_decided_in_this_method": false, "net_moment_μB_per_formula_unit": 0.0, "site_moments_μB": {"Ti": [0.63, -0.63]}, "list_of_orders": [{"order": "the ground state's order (spins opposed in none of the Ti–Ti pairs at 4.22 Å and all at 5.51 Å)", "energy_meV_per_magnetic_atom": -5.2}, {"order": "spins opposed in all of the Ti–Ti pairs at 4.22 Å and half at 5.51 Å", "energy_meV_per_magnetic_atom": -5.0}, {"order": "parallel spins", "energy_meV_per_magnetic_atom": 0}, {"order": "spins opposed in none of the Ti–Ti pairs at 4.22 Å and half at 5.51 Å", "energy_meV_per_magnetic_atom": 6.1}]}, "structure": {"cell": {"a": 4.209, "b": 6.173, "c": 9.15}, "sites": [["Ti", "2a", 0, 0, 0], ["Ag", "2b", 0.5, 0, 0.2594], ["Zn", "2a", 0, 0, 0.4545], ["Zn", "2b", 0.5, 0, 0.8123], ["Zn", "4d", 0, 0.2115, 0.7246], ["Zn", "4e", 0.5, 0.2182, 0.533]], "relaxed_in": "r²SCAN", "starting_structure": "a calculated one from the Alexandria database"}, "ground_state": {"method": "r²SCAN", "program": "dft", "energy_above_hull_meV_per_atom": 45}, "notes_on_the_results": {"notes": ["By their coarse meshes of k-points, the list's energies can be several meV off.", "The magnetic order is undecided, since the lowest states are too close to rank with confidence. One of them has a net moment of 0.8 μB per formula unit, and the values are for another. Spins are parallel out to 4.21 Å, and opposed in all of the Ti–Ti pairs at 5.52 Å and in none at 6.17 Å. The spins form alternating (001) layers, 4.6 Å apart.", "This is the lowest state found from eight collinear starts. The list's distances and energies, per Ti, are from rougher runs with fewer k-points, on the structure relaxed from parallel spins. With the two compared states relaxed and with the full k-points, this state lies 2.2 meV per Ti below parallel spins. The list leaves out further states, from +11.1 up."]}}